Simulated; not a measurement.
{"formula": "Cu2ZnSiTe3S", "space_group": "Cm", "property": "point defect", "of": {"defect": "Al on Zn's site"}, "method": {"name": "HSE06 supercell at one k-point, with the atoms held where r²SCAN left them after a search in PBEsol, and corrected for its size", "program": "VASP 6.6.1, with our DFT code for the band gap and the permittivities, and pydefect 0.10.1 for the correction", "known_error": "Twenty donors' levels were 0.13 eV from measured ones on average, but the eight deeper than 0.1 eV were 0.3 off and the worst 1.2."}, "notes": ["Charges from +1 to −1 were calculated, in a supercell of 48 atoms whose images lie 10.8 Å apart. There, at one mean-value k-point, away from Γ, VASP relaxed eleven defect structures with PBEsol, and then, with r²SCAN, the best at each charge that the defect held. A relaxation stops, often at its first step in the second functional, once it is predicted to gain under 4 meV more in the first or 8 meV in the second, and that gain is counted. One that runs out of steps may have up to 50 meV left. The size correction (after Kumagai and Oba) uses a static permittivity of 11.8 to 12.3 by axis.", "Only the nearest neighbours are listed, so longer bonds may be left out.", "A shallow level's depth isn't the hybrid's own, since the model takes its mass and permittivity from the study in r²SCAN.", "The remaining notes are on the crystal's structure and ground state.", "r²SCAN puts Cu's and Ag's filled d levels too high, so such a compound's gap is typically 0.6 to 1.1 eV too narrow, and can close."], "values": {"host_band_gap_eV": 1.11, "stable_charges": [1, 0], "transition_levels": [{"charges": "+1/0", "above_valence_band_eV": 1.08, "below_conduction_band_eV": 0.02, "kind": "shallow donor"}]}, "structure": {"cell": {"a": 8.15, "b": 8.236, "c": 7.008, "beta": 124.71}, "sites": [["Cu", "4b", 0, 0.2234, 0], ["Zn", "2a", 0.4683, 0, 0.4627], ["Si", "2a", 0.0046, 0, 0.4626], ["Te", "2a", 0.6222, 0, 0.2084], ["Te", "4b", 0.12, 0.2422, 0.7334], ["S", "2a", 0.1074, 0, 0.2331]], "relaxed_in": "r²SCAN", "starting_structure": "a calculated one from the Open Quantum Materials Database"}, "ground_state": {"method": "r²SCAN", "program": "our DFT code", "energy_above_hull_meV_per_atom": 48, "magnetic_order": "none"}, "notes_on_the_results": {"notes": ["VASP then ran HSE06 on three of the defect's structures and on the perfect cell, with the atoms held. Those are the states that were stable in r²SCAN or might become so, and the hybrid hasn't tested any other charge. The valence-band top is the perfect cell's highest level, moved by r²SCAN's step from its k-point to the true top, and the gap of 1.1 eV is HSE06's by our DFT code. These values leave out spin–orbit coupling, which narrows the ground state's gap by 0.06 eV.", "As the Fermi level rises through the gap, the defect's charge goes from +1 to 0. (+1/0) is shallow: no deeper state of its electron was found, and a hydrogen-like model with a calculated band mass of 0.26 free-electron masses binds it by roughly 0.024 eV. No negative state was found to be stable in the gap (though the crossing (+1/−1) lies only 0.19 eV inside the conduction band).", "Counting from the valence-band top, the study from r²SCAN's energies, in the same gap, has (+1/0) shallow, about 0.024 eV from the conduction-band bottom by a hydrogen-like model.", "At a charge of +1, it has 1 S at 2.38 Å and 3 Te at 2.66 to 2.69 Å, where Zn had 1 S at 2.42 Å and 3 Te at 2.64 to 2.70 Å."]}, "run_times": {"this_property": ["Our DFT code, r²SCAN single point (8 atoms, 60 k-points): 8 s on 4 vCPUs (Intel Xeon 6975P-C).", "Our DFT code, HSE06 single point with band energies (8 atoms, 75 k-points, bands at 3 k-points): 1.8 min on 16 vCPUs (AMD EPYC).", "Our DFT code, r²SCAN single point with band energies (8 atoms, 100 k-points, bands at 4 k-points): 17 s on 4 vCPUs (Intel Xeon Platinum 8488C).", "Our DFT code, r²SCAN DFPT Γ-point phonons, permittivity and Born charges with their ground state (8 atoms, 200 k-points, further k-points of its own for the field's response): 2.2 min on 16 vCPUs (AMD EPYC).", "pydefect, finite-size charge corrections, 12 runs: 2 to 3 s each on 4 vCPUs, summing to 25 s.", "Its runs, timed or not, include those on the perfect crystal, and the semilocal search for the defect's structures."]}}